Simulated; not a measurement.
{"formula": "CaTi2O4", "space_group": "Cmcm", "property": "core-level binding energy in X-ray photoemission", "of": {"line": "Ti 2p3/2"}, "method": {"name": "r²SCAN+U (U = 1.4 eV on Ti) without the valence electrons' spin–orbit coupling, with a core electron taken out of one atom in a supercell of 84 atoms, and the valence electrons relaxed (ΔSCF)", "program": "dft", "known_error": "We have set no line with a U against a measurement. Without one, r²SCAN's own energies in crystals with a gap were usually too high, by up to 1.3 eV for a 1s line and 3.8 for others."}, "notes": ["Counted from the valence band's top, an energy tells as much of that top as of the atom's charge, and a spectrum that is counted from the Fermi level would lie higher.", "Whether the hole leaves its atom in the same spin state wasn't checked.", "The energies are the calculation's own, with no measured line to set their scale. In the supercell, the DFT code's search for a lower state of the electrons was off. Satellites, vibrations and surfaces are left out.", "The remaining notes are on the crystal's structure and ground state.", "r²SCAN+U can choose the wrong magnetic order, or give one to a crystal that really has none.", "A U can give moments to a compound with one d electron that really has none, as it does the metal SrVO₃, and VO₂, whose ions really pair."], "caution": "Some of these results are doubtful; see the notes after them.", "structure": {"cell": {"a": 3.094, "b": 10.025, "c": 9.986}, "sites": [["Ca", "4c", 0, 0.1142, 0.25], ["Ti", "8f", 0, 0.368, 0.0678], ["O", "4a", 0, 0, 0], ["O", "4c", 0, 0.4408, 0.25], ["O", "8f", 0, 0.2722, 0.6072]], "relaxed_in": "r²SCAN+U (U = 1.4 eV on Ti)", "starting_structure": "a measured one from the Crystallography Open Database"}, "values": {"binding_energy_from_the_valence_band_top_eV": 457.15, "counted_from": "the valence band's top"}, "ground_state": {"method": "r²SCAN+U", "program": "dft", "energy_above_hull_meV_per_atom": 0, "magnetic_order": "antiferromagnetic"}, "notes_on_the_results": {"notes": ["The spins were started in the crystal's antiferromagnetic order. The calculated moment on Ti, if it is real, would split the line into a multiplet. The hole's spin is lined up with it in the cheaper way, and only that one energy is given.", "The hole leaves the supercell charged. The DFT code adds 0.43 eV for its periodic images, with the electrons' permittivity of 4.8 to 4.9 that it gives in PBEsol+U.", "The DFT code warns that with a hole the electrons may not have ended in the intended state or in the lowest, so that energy is less sure.", "The remaining notes are on the crystal's structure and ground state.", "Only estimates put some other structures of this formula higher, so one may still be lower. They rest on stored DFT results in the DFT code's r²SCAN+U+rVV10, shifted by a fit to the scale of the DFT code's r²SCAN+U. Only the shift depends on structures that a learned potential relaxed.", "The lowest calculated mixture of competing phases rests on the fitted energy of Ti, with which that metal's compounds are usually off by 0.1 eV for each of its atoms, and seldom by over 0.3. Alloys and other metal-rich compounds of Ti are left out in r²SCAN+U, and one of them might lower the mixture."]}, "run_times": {"this_property": ["r²SCAN+U single point (28 atoms, 36 k-points, spin-polarised): 9 s on 16 vCPUs (AMD EPYC).", "PBEsol+U DFPT permittivity and Born charges with their ground state (28 atoms, 60 k-points, 144-point k-mesh for the field's response in a reduced basis, spin-polarised): 7.1 min on 16 vCPUs (AMD EPYC).", "pydefect, image-charge correction: 1 s on 4 vCPUs (AMD EPYC).", "r²SCAN+U ΔSCF core-level binding energy from a ground state and a core-hole run (84 atoms, 12 k-points, spin-polarised): 10 min on 16 vCPUs (AMD EPYC).", "r²SCAN single point (28 atoms, 36 k-points, spin-polarised): 19 s on 16 vCPUs (AMD EPYC).", "r²SCAN ΔSCF core-level binding energy from a ground state and a core-hole run, with its final state rejected (84 atoms, 12 k-points, spin-polarised): 7.0 min on 16 vCPUs (AMD EPYC).", "Together these used 6.7 vCPU-hours."]}}